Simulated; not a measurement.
{"formula": "Ti3CTe", "space_group": "Cmcm", "property": "relaxed structure and formation energy", "method": {"name": "r²SCAN", "program": "dft", "known_error": "On compounds other than oxides and halides in our tests, it missed measured formation enthalpies by 0.06 eV per atom and volumes by 1.6% on average. Its competing phases and elements may have used any of our builds. Put on one zero, their energies agreed within 0.13 meV per atom in nine of ten, but about one magnetic run in fifty ended in another state."}, "notes": ["A learned potential took the relaxation's first steps, and DFT finished it. No distortion of lower symmetry was looked for, except any that an order of spins or orbitals brings, so the crystal may be unstable against one.", "The values with spin–orbit coupling rest on a further run, with no atom moved. All the others leave it out.", "The hull is built from a list of measured and predicted phases of these elements, in the same method. Most of those were relaxed by a learned potential and then loosely by DFT, which in a few left the potential's cell as it was.", "In our tests the cohesive energies of 22 transition metals missed by 0.4 eV per atom on average, and a compound carries its elements' errors in proportion.", "The states at the Fermi level are averaged over about 0.1 eV.", "A label such as Ti1 counts that element's sites, in the structure's order.", "The formation energy is relative to ω-Ti (lower in r²SCAN than its usual form), graphite and trigonal Te.", "Our list of phases has no other structure of this formula, so none was compared."], "structure": {"cell": {"a": 3.358, "b": 11.088, "c": 8.246}, "sites": [["Ti", "4c", 0, 0.0421, 0.25], ["Ti", "8f", 0, 0.3821, 0.0473], ["C", "4a", 0, 0, 0], ["Te", "4c", 0, 0.7442, 0.25]], "relaxed_in": "r²SCAN", "before_relaxation": {"source": "a calculated one from the Alexandria database", "space_group": "Cmcm", "cell": {"a": 3.357, "b": 11.118, "c": 8.297}, "sites": [["Ti", "4c", 0, 0.0411, 0.25], ["Ti", "8f", 0, 0.3819, 0.0461], ["C", "4a", 0, 0, 0], ["Te", "4c", 0, 0.7447, 0.25]]}}, "values": {"formation_energy_eV_per_atom": -0.769, "energy_above_hull_meV_per_atom": 37, "cohesive_energy_eV_per_atom": 5.56, "band_gap_eV": 0.0, "states_at_fermi_level_per_eV_per_atom": 0.57, "unenhanced_sommerfeld_coefficient_mJ_per_K2_per_mol_of_atoms": 1.35, "density_g_per_cm3": 6.13, "volume_Å3_per_atom": 15.35, "magnetic_order": "none", "formation_energy_with_spin_orbit_eV_per_atom": -0.765, "band_gap_with_spin_orbit_eV": 0.0, "states_at_fermi_level_with_spin_orbit_per_eV_per_atom": 0.57, "dimensions_of_bonding": 3, "is_polar": false, "nearest_neighbours_Å": {"Ti–C": 2.11, "Ti–Te": 2.8}, "neighbours": {"Ti1": "2 C at 2.11 Å (154° apart), 3 Te (2 at 2.80 and 1 at 3.30 Å) and 10 Ti (4 at 2.96, 4 at 3.09 and 2 at 3.36 Å)", "Ti2": "2 C at 2.16 Å (102° apart), 10 Ti at 2.73 to 3.47 Å and 3 Te at 2.82 Å", "C": "6 Ti (2 at 2.11 and 4 at 2.16 Å)", "Te": "9 Ti (2 at 2.80, 6 at 2.82 and 1 at 3.30 Å) and 2 Te at 3.36 Å"}, "lowest_mixture_of_other_formulas": [{"formula": "Ti3C2", "space_group": "Fddd", "share_of_atoms": 0.5, "formation_energy_eV_per_atom": -0.903, "structure_is_from": "Alexandria"}, {"formula": "Ti5Te4", "space_group": "I4/m", "share_of_atoms": 0.45, "formation_energy_eV_per_atom": -0.788, "structure_is_from": "the Materials Project"}, {"formula": "Ti", "share_of_atoms": 0.05}], "energy_above_that_mixture_meV_per_atom": 37}, "notes_on_the_results": {"notes": ["Through its 2 C and 3 Te, Ti1 shares edges with 10 Ti, and corners with 14 Ti (Ti–Te/C–Ti 74 to 180°). Through its 2 C and 3 Te, Ti2 shares edges with 11 Ti, and corners with 12 Ti (Ti–C/Te–Ti 114 to 180°).", "No lower state came from starting with parallel or opposed spins."]}, "run_times": {"relaxation_and_ground_state": ["The learned potential PET-MAD, first guess at the structure, which DFT may not use (10 atoms): 12 s on 4 vCPUs (AMD EPYC).", "r²SCAN single point, 9 runs (10 atoms): from 10 s (288 k-points, light settings) to 43 s (288 k-points, spin-polarised, light settings) on 4 vCPUs (AMD EPYC), summing to 3.2 min.", "r²SCAN single point, 3 runs (spin-polarised, light settings): from 11 s to 19 s (both of those: 20 atoms, 144 k-points) on 16 vCPUs (AMD EPYC), summing to 41 s.", "r²SCAN relaxation (10 atoms, 288 k-points, 6 steps): 12 s on 16 vCPUs (AMD EPYC).", "r²SCAN single point with band energies (10 atoms, 288 k-points, bands at 238 k-points): 11 s on 16 vCPUs (AMD EPYC).", "r²SCAN single point with density of states (10 atoms, 144 k-points, 1,152-point k-mesh for the density of states): 10 s on 16 vCPUs (AMD EPYC).", "r²SCAN+SOC single point with density of states (10 atoms, 144 k-points, 1,152-point k-mesh for the density of states): 18 s on 16 vCPUs (AMD EPYC).", "Together these used 38 vCPU-minutes."]}}